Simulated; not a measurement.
{"formula": "BS", "space_group": "R-3m", "property": "band gap", "method": {"name": "HSE06, without phonons or spin–orbit coupling, but for the values that name the coupling", "program": "dft", "known_error": "In our tests on 150 semiconductors to which it gave 1 to 4 eV, HSE06 missed the measured gap by 0.3 eV on average, and was up to about 1 eV too narrow in ionic ones."}, "notes": ["HSE06's band edges were sought on its k-mesh, at points where the ground state's bands lie at or near their edges, and where its own levels pointed to a narrower gap. So a place that symmetry doesn't fix is usually taken from those bands, and is only rough.", "Coordinates of k are in the reciprocal axes of the conventional cell."], "structure": {"cell": {"a": 3.05, "c": 20.443}, "sites": [["B", "6c", 0, 0, 0.0415], ["S", "6c", 0, 0, 0.251]], "relaxed_in": "r²SCAN+rVV10", "starting_structure": "a calculated one from the Open Quantum Materials Database"}, "values": {"band_gap_eV": 2.95, "gap_type": "indirect", "valence_top_at": "zone-boundary point k = (0, 0, 1.5)", "conduction_bottom_at": "near k = (0, 0.36, 0.58)", "least_direct_gap_eV": 4.27, "least_direct_gap_at": "near k = (0, 0.2, 1)", "band_gap_with_spin_orbit_eV": 2.94}, "measured": ["Measured: band gap 3.1 eV (rhombohedral layered r-BS, powder, 300 K, UV-visible absorption spectroscopy)."], "ground_state": {"method": "r²SCAN+rVV10", "program": "dft", "energy_above_hull_meV_per_atom": 0, "band_gap_eV": 2.23, "magnetic_order": "none"}, "notes_on_the_results": {"notes": ["The gap with spin–orbit coupling is HSE06's, less the 0.01 eV that the coupling takes from the gap in r²SCAN on this structure."]}, "run_times": {"this_property": ["HSE06 single point with band energies (4 atoms, 200 k-points, bands at 3 k-points): 17 s on 16 vCPUs (Intel Xeon).", "r²SCAN single point, 2 runs (4 atoms): 1 s (200 k-points) and 2 s (722 k-points) on 4 vCPUs (AMD EPYC).", "r²SCAN single point with band energies, 2 runs (4 atoms, 200 k-points): 1 s (bands at 105 k-points) and 1 s (bands at 34 k-points) on 4 vCPUs (AMD EPYC).", "r²SCAN+SOC single point with band energies (4 atoms, 200 k-points, with a search for the band edges): 10 s on 4 vCPUs (AMD EPYC).", "Together these used 5.5 vCPU-minutes.", "Of these, the runs added for a study of the band edges with spin–orbit coupling used 60 vCPU-seconds."]}}